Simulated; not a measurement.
{"formula": "Ca2Pt4Sn3", "space_group": "Cmce", "property": "Mössbauer parameters", "of": {"nucleus": "119Sn"}, "method": {"name": "r²SCAN", "program": "dft", "known_error": "In our tests its isomer shifts missed 27 measured ones by 0.12 mm/s on average, and its splittings were typically a quarter off, and too large for tin(II)."}, "notes": ["The parameters are for atoms at rest. Velocities are for the γ ray of 23.87 keV. The splitting has the sign of eQVzz, for the excited level's tabulated quadrupole moment Q of −132 mb (Stone, IAEA, INDC(NDS)-0833, 2021). A site's number counts its element's sites in the structure's order.", "The isomer shift is against CaSnO₃ or SnO₂, from the density at the nucleus by a straight line that is fitted to the measured shifts of 27 sites. How well it ranks similar crystals hasn't been tested.", "Spin–orbit coupling is left out, which can move the gradients at and beside Pt and Sn. In our tests it moved some heavy elements' by next to nothing, and Bi's in Bi₂Se₃ by over half.", "Where the asymmetry is near 1, the signs and Vzz's axis say little."], "values": {"sites": {"Sn1": {"isomer_shift_mm_per_s": 1.36, "quadrupole_splitting_mm_per_s": -0.73, "Vzz_1e21_V_per_m2": 8.19, "asymmetry": 0.69, "Vzz_axis": "at 89° to its shortest bond (to Pt)"}, "Sn2": {"isomer_shift_mm_per_s": 1.73, "quadrupole_splitting_mm_per_s": -0.85, "Vzz_1e21_V_per_m2": 8.95, "asymmetry": 0.94, "Vzz_axis": "towards a neighbouring Sn"}}, "mean_isomer_shift_mm_per_s": 1.61}, "structure": {"cell": {"a": 6.053, "b": 16.424, "c": 7.447}, "sites": [["Ca", "8f", 0, 0.0959, 0.4055], ["Pt", "8e", 0.25, 0.4275, 0.25], ["Pt", "8f", 0, 0.1695, 0.0209], ["Sn", "4a", 0, 0, 0], ["Sn", "8e", 0.25, 0.26, 0.25]], "relaxed_in": "r²SCAN", "starting_structure": "a calculated one from the Alexandria database"}, "ground_state": {"method": "r²SCAN", "program": "dft", "energy_above_hull_meV_per_atom": 43, "magnetic_order": "none"}, "notes_on_the_results": {"notes": ["By Löwdin's projections, Sn1's valence shell holds 1.35 s and 3.04 p electrons, of which the p orbital along the axis of Vzz holds 0.99 electrons, and the two across it 1.03 each on average; Sn2's valence shell holds 1.41 s and 2.78 p electrons, of which the p orbital along the axis of Vzz holds 0.82 electrons, and the two across it 0.98 each on average. These counts move charge from anions to cations, so they compare only between sites with like neighbours, and to about 0.03 electron. In our tests an imbalance of under 0.2 electron followed the gradient poorly. In a few test crystals an s electron was worth about +3.6 mm/s of shift, and a p electron −0.4."]}, "run_times": {"this_property": ["r²SCAN single point with electric field gradients, 2 runs (18 atoms): 16 s (240 k-points) and 39 s (576 k-points) on 16 vCPUs (AMD EPYC).", "r²SCAN single point (18 atoms, 240 k-points): 26 s on 16 vCPUs (AMD EPYC).", "Together these used 22 vCPU-minutes."]}}